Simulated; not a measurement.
{"formula": "NaCuNpBr6", "space_group": "P-31c", "property": "Bader charges", "method": {"name": "r²SCAN+U+rVV10 (U = 3 eV on Cu), with Bader's analysis of the density", "program": "our DFT code", "known_error": "In our tests on over 100 crystals, our DFT code's and VASP's mean charges of an element differed by 0.01 e in the median, and by about 0.3 e at most, in perchlorates, where our DFT code's match a calculation with all the electrons."}, "notes": ["A Bader charge is not an oxidation state: in a salt it's usually smaller, and in an alloy it also counts how the atoms share the space.", "Our own script averages the atoms' charges, and gives any maximum of the density on a bond between two like atoms of a non-metal or metalloid to those atoms.", "The values leave out spin–orbit coupling.", "The remaining notes are on the crystal's structure and ground state.", "A partly filled 5f shell has several states in r²SCAN, and a calculation can end in one that is up to 0.1 eV per atom above the lowest, with another gap and another ranking of the magnetic orders.", "The ground state's moments on neptunium are the spins alone, without the orbital moments that spin–orbit coupling brings. The real moments on neptunium, and their order, may be quite different, or they may vanish.", "r²SCAN puts the filled 5f levels of neptunium too high and the empty ones too low, so the real gap may be much wider than r²SCAN's, as it was by 1.5 to 2 eV in our tests of three dioxides.", "r²SCAN+U+rVV10 can choose the wrong magnetic order, or give one to a crystal that really has none."], "caution": "The crystal's structure or ground state is in some doubt; see the notes after the results.", "structure": {"cell": {"a": 6.817, "c": 13.062}, "sites": [["Na", "2b", 0, 0, 0], ["Cu", "2c", "1/3", "2/3", 0.25], ["Np", "2d", "2/3", "1/3", 0.25], ["Br", "12i", 0.0098, 0.3546, 0.1288]], "relaxed_in": "r²SCAN+U+rVV10 (U = 3 eV on Cu)", "starting_structure": "a calculated one from the Alexandria database"}, "values": {"mean_charges_e": {"Na": 0.88, "Cu": 0.61, "Np": 2.15, "Br": -0.6}, "mean_basin_volumes_Å3": {"Na": 9.6, "Cu": 13.3, "Np": 19.5, "Br": 36.6}}, "ground_state": {"method": "r²SCAN+U+rVV10", "program": "our DFT code", "energy_above_hull_meV_per_atom": 22, "magnetic_order": "ferromagnetic", "kind_of_order_is_decided_in_this_method": false}, "notes_on_the_results": {"notes": ["The remaining notes are on the crystal's structure and ground state.", "The magnetic order is undecided, since the lowest states are too close to rank with confidence.", "The gap depends on the order: in r²SCAN+U+rVV10 and on the same k-points, another state, with opposed spins and no net moment, has a gap that is 0.07 eV wider."]}, "run_times": {"this_property": ["Our DFT code, r²SCAN+U+rVV10 single point with Bader charges (18 atoms, 256 k-points, spin-polarised): 51 s on 16 vCPUs (AMD EPYC)."]}}